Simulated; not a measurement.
{"formula": "SrAg6F8", "space_group": "R-3", "property": "band gap", "method": {"name": "HSE06, without phonons or spin–orbit coupling, but for the values that name the coupling", "program": "dft", "known_error": "In our tests on 80 compounds of Cu or Ag, HSE06 missed the measured gap by 0.35 eV on average, and was usually too narrow."}, "notes": ["HSE06's band edges were sought on its k-mesh, at points where the ground state's bands lie at or near their edges, and where its own levels pointed to a narrower gap. So a place that symmetry doesn't fix is usually taken from those bands, and is only rough.", "Coordinates of k are in the reciprocal axes of the conventional cell."], "structure": {"cell": {"a": 9.522, "c": 8.954}, "sites": [["Ag", "18f", 0.0041, 0.2192, 0.3805], ["Sr", "3a", 0, 0, 0], ["F", "6c", 0, 0, 0.2815], ["F", "18f", 0.0446, 0.7811, 0.101]], "relaxed_in": "r²SCAN", "starting_structure": "a calculated one from the Alexandria database"}, "values": {"band_gap_eV": 2.47, "gap_type": "indirect", "valence_top_at": "near k = (0.24, 0.64, 0.23)", "conduction_bottom_at": "Γ", "least_direct_gap_eV": 2.55, "least_direct_gap_at": "Γ", "band_gap_with_spin_orbit_eV": 2.4}, "ground_state": {"method": "r²SCAN", "program": "dft", "energy_above_hull_meV_per_atom": 58, "band_gap_eV": 1.19, "magnetic_order": "none"}, "notes_on_the_results": {"notes": ["The gap with spin–orbit coupling is HSE06's, less the 0.07 eV that the coupling takes from the gap in r²SCAN on this structure."]}, "run_times": {"this_property": ["HSE06 single point with band energies (15 atoms, 81 k-points, bands at 4 k-points): 53 s on 16 vCPUs (AMD EPYC).", "r²SCAN+SOC single point with band energies (15 atoms, 54 k-points, with a search for the band edges over many further k-points): 17 s on 16 vCPUs (AMD EPYC).", "Together these used 19 vCPU-minutes.", "Of these, the runs added for a study of the band edges with spin–orbit coupling (methods run: r²SCAN+SOC) used 4.5 vCPU-minutes.", "A calculation may also rest on runs that weren't added for it."]}}